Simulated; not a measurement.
{"formula": "C12H14O6", "space_group": "P2_1/c", "property": "band gap", "method": {"name": "HSE06, without phonons or spin–orbit coupling, but for the values that name the coupling", "program": "dft", "known_error": ""}, "notes": ["HSE06's band edges were sought on its k-mesh, at points where the ground state's bands lie at or near their edges, and where its own levels pointed to a narrower gap. So a place that symmetry doesn't fix is usually taken from those bands, and is only rough.", "Coordinates of k are in the reciprocal axes of the conventional cell."], "values": {"band_gap_eV": 3.17, "gap_type": "indirect", "valence_top_at": "Γ", "conduction_bottom_at": "zone-boundary point k = (0.5, 0, 0)", "least_direct_gap_eV": 3.21, "least_direct_gap_at": "near k = (0.23, 0, 0.05)", "band_gap_with_spin_orbit_eV": 3.17}, "structure": {"cell": {"a": 3.815, "b": 15.617, "c": 9.551, "beta": 105.51}, "sites": [["C", "4e", 0.0279, 0.0046, 0.3048], ["C", "4e", 0.0309, 0.0052, 0.1498], ["C", "4e", 0.1425, 0.0638, 0.933], ["C", "4e", 0.1802, 0.0705, 0.0815], ["C", "4e", 0.3113, 0.7347, 0.7939], ["C", "4e", 0.4815, 0.2053, 0.0902], ["H", "4e", 0.0868, 0.731, 0.2206], ["H", "4e", 0.1707, 0.0585, 0.4887], ["H", "4e", 0.202, 0.6816, 0.8434], ["H", "4e", 0.256, 0.1118, 0.8765], ["H", "4e", 0.2469, 0.2367, 0.0161], ["H", "4e", 0.3432, 0.6803, 0.4742], ["H", "4e", 0.4886, 0.7083, 0.7323], ["O", "4e", 0.1374, 0.0525, 0.6493], ["O", "4e", 0.2024, 0.0662, 0.3875], ["O", "4e", 0.3565, 0.1359, 0.1627]], "relaxed_in": "r²SCAN+rVV10", "starting_structure": "a measured one from the Crystallography Open Database"}, "ground_state": {"method": "r²SCAN+rVV10", "program": "dft", "energy_above_hull_meV_per_atom": 189, "band_gap_eV": 2.39, "magnetic_order": "none"}, "notes_on_the_results": {"notes": ["Spin–orbit coupling doesn't change the gap in r²SCAN on this structure, and so is taken not to change HSE06's.", "The remaining notes are on the crystal's structure and ground state.", "Its volume ends 6% smaller than in the measured structure from which it began. The calculation leaves out thermal and zero-point expansion."]}, "run_times": {"this_property": ["HSE06 single point with band energies (64 atoms, 20 k-points, bands at 7 k-points): 24 s on 32 vCPUs (AMD EPYC).", "r²SCAN single point, 2 runs (64 atoms): 8 s (20 k-points) and 13 s (72 k-points) on 16 vCPUs (AMD EPYC).", "r²SCAN single point with band energies, 2 runs (64 atoms, 20 k-points): 10 s (bands at 20 k-points) and 19 s (bands at 56 k-points) on 16 vCPUs (AMD EPYC).", "r²SCAN+SOC single point with band energies (64 atoms, 20 k-points, with a search for the band edges over many further k-points): 20 s on 16 vCPUs (AMD EPYC).", "Together these used 31 vCPU-minutes.", "Of these, the runs added for a study of the band edges with spin–orbit coupling (methods run: r²SCAN, r²SCAN+SOC) used 19 vCPU-minutes.", "A calculation may also rest on runs that weren't added for it."]}}